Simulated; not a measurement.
{"formula": "SrRh2Sb2", "space_group": "C2/m", "property": "electric field gradients and quadrupole couplings", "method": {"name": "r²SCAN", "program": "dft", "known_error": "In our tests on 74 crystals, 83 quadrupole couplings of various elements lay typically 10% from the measured ones, and within 25% four times in five, though small ones can be far off."}, "notes": ["The gradients are for atoms at rest. Vzz is the tensor's principal value of largest size. A coupling is the size of eQVzz/h, for the isotope's tabulated quadrupole moment Q (Stone, IAEA, INDC(NDS)-0833, 2021).", "Spin–orbit coupling is left out, which can move the gradients at and beside Sb. In our tests it moved some heavy elements' by next to nothing, and Bi's in Bi₂Se₃ by over half."], "caution": "Some of these results are doubtful; see the notes after them.", "values": {"sites": {"Sr": {"Vzz_1e21_V_per_m2": -5.92, "asymmetry": 0.59, "isotope": "87Sr", "quadrupole_coupling_size_MHz": 43.6, "highest_NQR_line_MHz": 7.06}, "Rh": {"Vzz_1e21_V_per_m2": 3.75, "asymmetry": 0.59}, "Sb": {"Vzz_1e21_V_per_m2": 23.1, "asymmetry": 0.12, "Vzz_axis": "at 82° to its shortest bond (to Rh)", "isotope": "121Sb", "quadrupole_coupling_size_MHz": 304, "highest_NQR_line_MHz": 90.9}}}, "structure": {"cell": {"a": 6.078, "b": 7.132, "c": 5.969, "beta": 116.57}, "sites": [["Sr", "2a", 0, 0, 0], ["Rh", "4h", 0, 0.2125, 0.5], ["Sb", "4i", 0.384, 0, 0.7028]], "relaxed_in": "r²SCAN", "starting_structure": "a calculated one from the Alexandria database"}, "ground_state": {"method": "r²SCAN", "program": "dft", "energy_above_hull_meV_per_atom": 11, "magnetic_order": "none"}, "notes_on_the_results": {"notes": ["By Löwdin's projections, Sb's p orbital along the axis of Vzz holds 1.00 electrons, and the two across it 1.18 each on average. These counts move charge from anions to cations, so they compare only between sites with like neighbours, and to about 0.03 electron. In our tests an imbalance of under 0.2 electron followed the gradient poorly.", "At Sr and Rh, a coarser mesh of k-points may change the gradient by up to a quarter, or by 0.04 × 10²¹ V/m² where it is small.", "The remaining notes are on the crystal's structure and ground state.", "The crystal lies 11 meV per atom above another structure of this formula, one from OQMD in space group P4/nmm."]}, "run_times": {"this_property": ["r²SCAN single point with electric field gradients, 2 runs (5 atoms): 12 s (1,960 k-points) and 21 s (3,456 k-points) on 16 vCPUs (AMD EPYC).", "r²SCAN single point (5 atoms, 768 k-points): 30 s on 4 vCPUs (AMD EPYC).", "Together these used 11 vCPU-minutes."]}}